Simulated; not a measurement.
{"formula": "ScTaRh2Sb2", "space_group": "Pmn2_1", "property": "Bader charges", "method": {"name": "r²SCAN, with Bader's analysis of the density", "program": "our DFT code", "known_error": "In our tests on over 100 crystals, our DFT code's and VASP's mean charges of an element differed by 0.01 e in the median, and by about 0.3 e at most, in perchlorates, where our DFT code's match a calculation with all the electrons."}, "notes": ["Sites are numbered by element in the order of the structure's list, and are given only where an element's atoms differ by 0.05 e or more.", "A Bader charge is not an oxidation state: in a salt it's usually smaller, and in an alloy it also counts how the atoms share the space.", "Our own script averages the atoms' charges, and gives any maximum of the density on a bond between two like atoms of a non-metal or metalloid to those atoms.", "The values leave out spin–orbit coupling.", "The remaining notes are on the crystal's structure and ground state.", "With spin–orbit coupling a gap in r²SCAN is usually too narrow, so it needn't be nearer the real one than the gap without."], "caution": "The crystal's structure or ground state is in some doubt; see the notes after the results.", "structure": {"cell": {"a": 4.393, "b": 8.793, "c": 6.215}, "sites": [["Sc", "2a", 0, 0.1232, 0], ["Ta", "2a", 0, 0.6239, 0.0131], ["Rh", "2a", 0, 0.3869, 0.2717], ["Rh", "2a", 0, 0.8606, 0.2429], ["Sb", "2a", 0, 0.1222, 0.4973], ["Sb", "2a", 0, 0.6296, 0.5186]], "relaxed_in": "r²SCAN", "starting_structure": "a calculated one from the Open Quantum Materials Database"}, "values": {"mean_charges_e": {"Sc": 1.59, "Ta": 1.45, "Rh": -1.28, "Sb": -0.24}, "charges_of_unlike_sites_e": {"Sb1": -0.33, "Sb2": -0.15}, "mean_basin_volumes_Å3": {"Sc": 11.3, "Ta": 15.7, "Rh": 21.4, "Sb": 25.1}}, "ground_state": {"method": "r²SCAN", "program": "our DFT code", "energy_above_hull_meV_per_atom": 0, "magnetic_order": "none"}, "notes_on_the_results": {"notes": ["The remaining notes are on the crystal's structure and ground state.", "Without spin–orbit coupling, a narrow gap in r²SCAN of a compound of Sb, Te, Hg or Tl can be too wide as well as too narrow."]}, "run_times": {"this_property": ["Our DFT code, r²SCAN single point with Bader charges (12 atoms, 144 k-points): 58 s on 4 vCPUs (AMD EPYC)."]}}